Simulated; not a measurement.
{"formula": "Mg(HSeO3)2", "space_group": "P2_1/c", "property": "phonon spectrum", "method": {"name": "harmonic phonons by finite displacements in r²SCAN", "program": "The DFT code for the forces and phonopy 4.13 for the interpolation, with our own scripts for the force constants and sums", "known_error": "In our tests of r²SCAN on insulators without moments, the highest optical frequency at Γ, without any longitudinal shift, was typically 1.3% from the measured one (91 crystals) and the entropy at 298 K 1.2% (62), with nine in ten within about 6 and 4%, but one soft polar mode was 30% too low."}, "notes": ["The force constants are from frozen waves at 8 distinct wavevectors, on a superlattice that is at least 10 Å across.", "The LO–TO splitting is from Born charges and ε∞ found by perturbation theory with r²SCAN.", "The optical frequencies at Γ are without the shift of the longitudinal modes.", "The sums over the modes are given whether or not the crystal survives to each temperature, and leave out anharmonicity and thermal expansion.", "An instability between the calculated wavevectors could be missed, as could a weak one to a uniform strain.", "The Debye temperature is that of a Debye spectrum with the same mean frequency, and can lie far from the usual one, which rests on the sound waves.", "The dispersion's lines are in the reciprocal axes of the conventional cell, and run from Γ up to the wave that doubles the primitive cell. A point with * is interpolated, which is least sure for the lowest branches, and can make a real mode imaginary. At ζ = 0 the longitudinal modes have their shift for that direction.", "Wavevectors q are in the reciprocal axes of the conventional cell.", "The remaining notes are on the crystal's structure and ground state.", "The gap in r²SCAN is typically 20 to 30% too narrow, by our tests."], "structure": {"cell": {"a": 5.575, "b": 5.259, "c": 10.552, "beta": 120.9}, "sites": [["Mg", "2a", 0, 0, 0], ["H", "4e", 0.2968, 0.0394, 0.5273], ["Se", "4e", 0.3226, 0.6824, 0.3348], ["O", "4e", 0.1745, 0.5753, 0.7202], ["O", "4e", 0.2572, 0.7527, 0.9714], ["O", "4e", 0.3141, 0.2165, 0.5677]], "relaxed_in": "r²SCAN", "starting_structure": "a calculated one from the Materials Project"}, "values": {"has_imaginary_modes": false, "highest_frequency_cm-1": 3046, "optical_frequencies_at_gamma_cm-1": [76, 77, 80, 88, 103, 109, 120, 124, 126, 139, 152, 160, 163, 165, 169, 227, 229, 256, 258, 265, 272, 273, 279, 298, 309, 318, 326, 345, 350, 378, 386, 415, 418, 431, 437, 475, 481, 494, 500, 575, 585, 587, 597, 745, 754, 772, 774, 856, 857, 867, 870, 872, 889, 894, 922, 1247, 1247, 1291, 1294, 2865, 2866, 2914, 2949], "highest_longitudinal_frequency_at_gamma_cm-1": 3046, "frequencies_at_zone_boundary_cm-1": {"q = (0, 1/2, 0)": [54, 54, 73, 73, 90, 90, 97, 97, 110, 110, 133, 133, 141, 141, 166, 166, 192, 192, 223, 223, 246, 246, 276, 276, 292, 292, 302, 302, 319, 319, 379, 379, 386, 386, 406, 406, 413, 413, 483, 483, 508, 508, 582, 582, 600, 600, 753, 753, 765, 765, 854, 854, 872, 872, 887, 887, 904, 904, 1248, 1248, 1293, 1293, 2874, 2874, 2986, 2986], "q = (0, 0, 1/2)": [55, 55, 60, 60, 78, 78, 84, 84, 107, 107, 121, 121, 152, 152, 162, 162, 171, 171, 223, 223, 244, 244, 270, 270, 286, 286, 308, 308, 345, 345, 350, 350, 378, 378, 410, 410, 438, 438, 485, 485, 501, 501, 580, 580, 596, 596, 755, 755, 786, 786, 856, 856, 871, 871, 883, 883, 936, 936, 1248, 1248, 1292, 1292, 2866, 2866, 2953, 2953], "q = (1/2, 0, 0)": [56, 63, 72, 83, 91, 98, 100, 103, 108, 123, 128, 134, 135, 144, 161, 175, 193, 201, 201, 213, 215, 238, 271, 276, 280, 289, 294, 301, 353, 362, 371, 373, 393, 404, 412, 412, 425, 427, 464, 469, 496, 507, 580, 593, 606, 638, 748, 750, 750, 793, 863, 866, 870, 884, 886, 887, 888, 897, 1268, 1271, 1274, 1278, 2869, 2870, 2915, 2919], "q = (0, 1/2, 1/2)": [59, 59, 73, 73, 74, 74, 98, 98, 115, 115, 133, 133, 154, 154, 157, 157, 196, 196, 228, 228, 243, 243, 273, 273, 291, 291, 302, 302, 318, 318, 362, 362, 400, 400, 404, 404, 416, 416, 480, 480, 509, 509, 585, 585, 599, 599, 759, 759, 761, 761, 854, 854, 871, 871, 887, 887, 906, 906, 1248, 1248, 1293, 1293, 2875, 2875, 2984, 2984], "q = (1/2, 1/2, 0)": [63, 63, 84, 84, 93, 93, 110, 110, 119, 119, 137, 137, 155, 155, 165, 165, 222, 222, 224, 224, 236, 236, 256, 256, 288, 288, 302, 302, 321, 321, 375, 375, 393, 393, 399, 399, 428, 428, 485, 485, 491, 491, 591, 591, 612, 612, 753, 753, 766, 766, 862, 862, 871, 871, 882, 882, 896, 896, 1273, 1273, 1275, 1275, 2881, 2881, 2949, 2949], "q = (1/2, 1/2, 1/2)": [67, 67, 83, 83, 101, 101, 114, 114, 119, 119, 139, 139, 147, 147, 174, 174, 195, 195, 232, 232, 233, 233, 262, 262, 284, 284, 304, 304, 336, 336, 365, 365, 384, 384, 416, 416, 428, 428, 472, 472, 495, 495, 602, 602, 602, 602, 757, 757, 763, 763, 864, 864, 868, 868, 889, 889, 889, 889, 1273, 1273, 1275, 1275, 2881, 2881, 2949, 2949], "q = (1/2, 0, 1/2)": [70, 70, 76, 76, 89, 89, 106, 106, 113, 113, 128, 128, 143, 143, 173, 173, 185, 185, 207, 207, 241, 241, 274, 274, 282, 282, 307, 307, 321, 321, 393, 393, 398, 398, 413, 413, 421, 421, 474, 474, 494, 494, 589, 589, 623, 623, 749, 749, 776, 776, 865, 865, 871, 871, 885, 885, 894, 894, 1269, 1269, 1276, 1276, 2870, 2870, 2916, 2916]}, "dispersion_cm-1": {"(ζ, 0, 0)": {"ζ = 0": [0, 0, 0, 76, 77, 80, 88, 103, 109, 120, 124, 127, 139, 152, 160, 163, 166, 169, 227, 229, 256, 258, 266, 273, 279, 280, 298, 318, 326, 345, 350, 363, 378, 386, 418, 418, 437, 451, 475, 481, 494, 505, 575, 585, 597, 647, 745, 755, 772, 774, 856, 857, 867, 870, 872, 894, 909, 922, 1247, 1255, 1291, 1294, 2865, 2866, 2927, 2949], "ζ = 1/4*": [36, 46, 78, 81, 83, 91, 91, 97, 110, 112, 119, 130, 147, 151, 158, 166, 171, 180, 221, 224, 239, 244, 266, 268, 290, 290, 295, 309, 328, 352, 369, 379, 380, 386, 412, 418, 425, 441, 473, 480, 498, 501, 584, 589, 595, 642, 745, 754, 757, 787, 860, 861, 869, 872, 877, 889, 906, 914, 1256, 1259, 1286, 1289, 2866, 2868, 2924, 2933], "ζ = 1/2": [56, 63, 72, 83, 91, 98, 100, 103, 108, 123, 128, 134, 135, 144, 161, 175, 193, 201, 201, 213, 215, 238, 271, 276, 280, 289, 294, 301, 353, 362, 371, 373, 393, 404, 412, 412, 425, 427, 464, 469, 496, 507, 580, 593, 606, 638, 748, 750, 750, 793, 863, 866, 870, 884, 886, 887, 888, 897, 1268, 1271, 1274, 1278, 2869, 2870, 2915, 2919]}, "(0, ζ, 0)": {"ζ = 0": [0, 0, 0, 76, 77, 82, 88, 103, 109, 120, 125, 126, 139, 152, 160, 164, 165, 169, 227, 229, 258, 261, 265, 272, 273, 292, 309, 312, 318, 329, 345, 350, 378, 386, 415, 418, 431, 438, 475, 481, 500, 538, 575, 585, 587, 598, 745, 754, 773, 774, 856, 857, 867, 872, 887, 889, 908, 922, 1247, 1247, 1291, 1294, 2865, 2866, 2914, 3046], "ζ = 1/4*": [35, 51, 53, 64, 71, 88, 94, 96, 115, 115, 132, 137, 145, 147, 159, 166, 169, 184, 216, 230, 251, 253, 271, 278, 285, 288, 307, 308, 318, 322, 360, 364, 382, 383, 415, 416, 421, 425, 476, 487, 497, 527, 579, 585, 592, 601, 748, 755, 768, 771, 854, 856, 868, 875, 885, 890, 905, 914, 1248, 1248, 1292, 1294, 2869, 2870, 2940, 3027], "ζ = 1/2": [54, 54, 73, 73, 90, 90, 97, 97, 110, 110, 133, 133, 141, 141, 166, 166, 192, 192, 223, 223, 246, 246, 276, 276, 292, 292, 302, 302, 319, 319, 379, 379, 386, 386, 406, 406, 413, 413, 483, 483, 508, 508, 582, 582, 600, 600, 753, 753, 765, 765, 854, 854, 872, 872, 887, 887, 904, 904, 1248, 1248, 1293, 1293, 2874, 2874, 2986, 2986]}, "(0, 0, ζ)": {"ζ = 0": [0, 0, 0, 76, 77, 80, 88, 103, 109, 120, 124, 129, 139, 152, 160, 163, 165, 169, 227, 229, 256, 258, 265, 273, 273, 279, 298, 313, 326, 345, 350, 353, 378, 386, 418, 418, 437, 443, 475, 481, 494, 512, 575, 585, 594, 597, 745, 772, 774, 790, 856, 857, 870, 872, 876, 894, 922, 946, 1247, 1249, 1291, 1294, 2865, 2866, 2949, 2955], "ζ = 1/4*": [30, 32, 41, 72, 75, 80, 87, 100, 102, 117, 118, 133, 143, 151, 156, 163, 168, 174, 225, 227, 245, 251, 268, 272, 278, 285, 304, 311, 331, 346, 350, 353, 377, 384, 414, 415, 436, 442, 479, 486, 493, 509, 577, 584, 595, 597, 748, 764, 780, 789, 856, 857, 871, 871, 878, 890, 927, 943, 1247, 1249, 1291, 1293, 2865, 2866, 2950, 2955], "ζ = 1/2": [55, 55, 60, 60, 78, 78, 84, 84, 107, 107, 121, 121, 152, 152, 162, 162, 171, 171, 223, 223, 244, 244, 270, 270, 286, 286, 308, 308, 345, 345, 350, 350, 378, 378, 410, 410, 438, 438, 485, 485, 501, 501, 580, 580, 596, 596, 755, 755, 786, 786, 856, 856, 871, 871, 883, 883, 936, 936, 1248, 1248, 1292, 1292, 2866, 2866, 2953, 2953]}}, "density_of_states": {"bin_width_cm-1": 200, "percent_of_modes": [27, 25, 16, 8, 12, 0, 6, 0, 0, 0, 0, 0, 0, 0, 6, 0]}, "mean_frequency_cm-1": 603, "mean_frequency_by_element_cm-1": {"Mg": 314, "H": 1596, "Se": 247, "O": 439}, "debye_temperature_of_the_mean_frequency_K": 1157, "widest_gap_cm-1": 1571, "branch_groups": [{"branches": 38, "range_cm-1": [0, 452], "kinetic_energy_percent": {"O": 59, "Se": 25, "Mg": 15}}, {"branches": 4, "range_cm-1": [464, 538], "kinetic_energy_percent": {"O": 73, "Se": 13, "Mg": 10}}, {"branches": 4, "range_cm-1": [575, 649], "kinetic_energy_percent": {"O": 79, "Se": 17}}, {"branches": 4, "range_cm-1": [744, 798], "kinetic_energy_percent": {"O": 72, "Se": 16, "H": 13}}, {"branches": 8, "range_cm-1": [854, 946], "kinetic_energy_percent": {"O": 52, "H": 41}}, {"branches": 4, "range_cm-1": [1247, 1294], "kinetic_energy_percent": {"H": 93}}, {"branches": 2, "range_cm-1": [2865, 2881], "kinetic_energy_percent": {"H": 93}}, {"branches": 2, "range_cm-1": [2912, 3046], "kinetic_energy_percent": {"H": 93}}], "zero_point_energy_meV_per_atom": 112.1, "vibrational_free_energy_meV_per_atom": {"50 K": 112, "100 K": 110, "200 K": 101, "298 K": 86, "600 K": 9, "1000 K": -142}, "vibrational_entropy_J_per_K_mol_atoms": {"50 K": 1.6, "100 K": 5.1, "200 K": 11.9, "298 K": 17.6, "600 K": 30.5, "1000 K": 41.6}, "isochoric_heat_capacity_J_per_K_mol_atoms": {"50 K": 3.2, "100 K": 7.2, "200 K": 12.7, "298 K": 16.0, "600 K": 20.6, "1000 K": 22.7}, "isochoric_specific_heat_at_298_K_J_per_g_K": 0.627, "mean_on_site_force_constant_N_per_m": {"Mg": 159, "H": 201, "Se": 564, "O": 290}, "rms_displacement_along_one_axis_at_298_K_Å": {"Mg": 0.099, "H": 0.155, "Se": 0.102, "O": 0.124}, "rms_displacement_along_one_axis_at_0_K_Å": {"Mg": 0.053, "H": 0.125, "Se": 0.042, "O": 0.065}, "rms_displacement_by_axis_at_298_K_Å": {"Mg": {"a": 0.088, "b": 0.109, "c": 0.098}, "H": {"a": 0.147, "b": 0.146, "c": 0.169}, "Se": {"a": 0.099, "b": 0.109, "c": 0.1}, "O": {"a": 0.119, "b": 0.129, "c": 0.124}}}, "ground_state": {"method": "r²SCAN", "program": "dft", "energy_above_hull_meV_per_atom": 0, "magnetic_order": "none"}, "notes_on_the_results": {"notes": ["The zone's boundary is listed only where a wave doubles the cell. The softest mode there has 56% of its kinetic energy on Se and 37% on O, and moves the atoms mostly along a."]}, "run_times": {"this_property": ["r²SCAN single point (22 atoms, 64 k-points): 18 s on 4 vCPUs (AMD EPYC).", "r²SCAN single point, 158 runs: from 9 s (22 atoms, 64 k-points) to 24 s (44 atoms, 32 k-points) on 16 vCPUs (AMD EPYC), summing to 44 min.", "r²SCAN DFPT permittivity and Born charges with their ground state (22 atoms, 36 k-points, further k-points of its own for the field's response): 14 s on 16 vCPUs (AMD EPYC).", "phonopy, phonon spectrum and thermal properties from given force constants (22 atoms): 5 s on 4 vCPUs (AMD EPYC).", "phonopy, phonon density of states from given force constants (22 atoms): 3 s on 4 vCPUs (AMD EPYC).", "phonopy, phonon dispersion from given force constants (22 atoms): 1 s on 4 vCPUs (AMD EPYC).", "Together these used 12 vCPU-hours."]}}